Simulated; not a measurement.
{"formula": "KAgTeF6", "space_group": "P3", "property": "orbital make-up of the electronic states", "method": {"name": "r²SCAN, with Löwdin's projections of the states", "program": "our DFT code", "known_error": "In our tests on 61 crystals, our DFT code and VASP agreed within 0.05 eV on a centre and 1 point on a share nine times in ten, but another choice of orbitals often changes a share by 10 to 60% of itself, and typically moves a centre by 0.1 eV, or by 0.3 for an early metal's d and 0.7 for a metal's p."}, "notes": ["Our DFT code projects the states on free atoms' orbitals, made orthogonal by Löwdin's method, and our own script averages over energy, so counts and shares are approximate.", "A shell's centre is the mean energy of the middle 80% of its filled states, over all its element's atoms, and its marks are the means around their 10% and 90% points. Its count includes its share of the bonds, so a formally empty shell has one too.", "What a shell has below the lowest energy that is counted, as in the 2s bands of N, O and F, is left out, so its count can be short.", "Energies are from the valence-band top, and states are counted down to −12 eV, or −17 for K 3p and Te 5s. A shell may have gaps between its marks, so its centre is a mean and needn't be a level. Weight in a distant band can pull a mark far out, and the centre too.", "The shares of the highest filled and the lowest empty state are means over any states that are degenerate with them. Those within 0.3 eV can differ, since a flatter band nearby can outweigh that state.", "These states are calculated without spin–orbit coupling, which would split Te 5p.", "The remaining notes are on the crystal's structure and ground state.", "r²SCAN puts Cu's and Ag's filled d levels too high, so such a compound's gap is typically 1 to 2 eV too narrow, and can close.", "With spin–orbit coupling a gap in r²SCAN is usually too narrow, so it needn't be nearer the real one than the gap without."], "caution": "Some of these results are doubtful; see the notes after them.", "values": {"filled_shells": {"K 3p": {"electrons_per_atom": 6.0, "centre_eV": -10.68, "lower_mark_eV": -10.9, "upper_mark_eV": -10.6}, "Ag 4d": {"electrons_per_atom": 9.9, "centre_eV": -0.67, "lower_mark_eV": -2.4, "upper_mark_eV": -0.1}, "Te 5s": {"electrons_per_atom": 1.6, "centre_eV": -8.44, "lower_mark_eV": -11.1, "upper_mark_eV": -0.8}, "Te 5p": {"electrons_per_atom": 1.5, "centre_eV": -5.67, "lower_mark_eV": -6.2, "upper_mark_eV": -2.0}, "F 2p": {"electrons_per_atom": 5.6, "centre_eV": -3.63, "lower_mark_eV": -5.9, "upper_mark_eV": -1.9}}, "shares_within_0.3_eV_of_the_valence_band_top_percent": {"Ag 4d": 74, "F 2p": 22, "Te 5s": 2, "Te 5p": 1, "the rest": 1}, "shares_within_0.3_eV_of_the_conduction_band_bottom_percent": {"Te 5p": 23, "F 2p": 15, "Ag 4d": 1, "Te 5s": 1, "the rest": 60}, "shares_of_the_highest_filled_state_percent": {"Ag 4d": 59, "F 2p": 33, "Te 5s": 6, "Te 5p": 1, "the rest": 1}, "shares_of_the_lowest_empty_state_percent": {"Te 5p": 26, "F 2p": 16, "Ag 4d": 1, "the rest": 56}}, "structure": {"cell": {"a": 6.267, "c": 4.123}, "sites": [["K", "1a", 0, 0, 0], ["Ag", "1b", "1/3", "2/3", 0.4926], ["Te", "1c", "2/3", "1/3", 0.3958], ["F", "3d", 0.3031, 0.0188, 0.5145], ["F", "3d", 0.4561, 0.3773, 0.0867]], "relaxed_in": "r²SCAN", "starting_structure": "a calculated one from the Alexandria database"}, "ground_state": {"method": "r²SCAN", "program": "our DFT code", "energy_above_hull_meV_per_atom": 49, "magnetic_order": "none"}, "notes_on_the_results": {"notes": ["The highest energy at which K 3p holds most of the states is −10.44 eV, and the next band begins 4.10 eV above that.", "The rest of the states lies in shells that aren't named, such as most elements' outer s, or in no orbital, as between the atoms. At the conduction-band bottom it is so large that the named shells are a poor description. Most metals' empty p shells aren't projected on, so their neighbours' counts and shares take in part of that weight."]}, "run_times": {"this_property": ["Our DFT code, r²SCAN single point with density of states (9 atoms, 150 k-points, 1,400-point k-mesh for the density of states): 28 s on 16 vCPUs (Intel Xeon)."]}}